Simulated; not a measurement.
{"formula": "LaNi4Sn", "space_group": "Cmmm", "property": "surface energy and work function", "of": {"face": "(0 0 1)", "terminations": ["Ni2Sn, with LaNi2 at 2.06 Å beneath it as cut", "LaNi2, with Ni2Sn at 2.06 Å beneath it as cut"]}, "method": {"name": "r²SCAN on a slab", "program": "dft", "known_error": "In our r²SCAN tests, work functions were 0.2 eV too low on average and up to 0.7 (37 faces of 16 crystals), and five elements' mean surface energies within 21% of measurement; compounds' are untested."}, "notes": ["The slab has no spin, so any moment that Ni would take up at the face is left out.", "The surface stress is rough: in our test on one face of a metal, it went from 0.8 to 1.9 N/m with the mesh and the thickness.", "The cut breaks 17.3 La–Ni (3.29 Å), 17.3 Ni–Ni (2.50 Å), 8.7 La–Sn (3.32 Å) and 8.7 Ni–Sn (2.65 Å) bonds per nm², for the two new faces together.", "The slab's two sides differ, so its energy and stress are their means, and any pair of numbers is in the order of the terminations.", "The slab is bare and stoichiometric. A learned potential (PET-OMat) chose its cut and starting positions, from which r²SCAN relaxed it, with its middle held. A reconstruction may have been missed, and no other thickness was tried.", "The values leave out spin–orbit coupling."], "values": {"mean_surface_energy_J_per_m2": 1.51, "work_function_eV": [4.73, 3.15], "mean_tensile_surface_stress_averaged_over_directions_N_per_m": 2.4, "outer_atoms_move_out_from_slab_middle_A": [{"Ni": -0.19, "Sn": 0.22}, {"La": 0.26, "Ni": -0.1}]}, "structure": {"cell": {"a": 5.204, "b": 8.868, "c": 4.122}, "sites": [["La", "2a", 0, 0, 0], ["Ni", "4f", 0.25, 0.25, 0.5], ["Ni", "4i", 0, 0.3121, 0], ["Sn", "2c", 0.5, 0, 0.5]], "relaxed_in": "r²SCAN", "starting_structure": "a guess, made by putting other elements into another crystal's structure, and relaxing or resizing it with learned potentials", "slab": {"atoms": 24, "thickness_A": 16.5, "surface_cell": {"a": 5.2, "b": 5.14, "gamma": 59.6}}}, "ground_state": {"method": "r²SCAN", "program": "dft", "energy_above_hull_meV_per_atom": 31, "magnetic_order": "none"}, "run_times": {"this_property": ["The learned potential PET-OMat, first guess at the structure, which DFT may not use (6 atoms): 7 s on 4 vCPUs (AMD EPYC).", "The learned potential PET-OMat, screening and relaxations of candidate slabs, 3 runs (at most 112 atoms): from 43 s (1 face) to 3.7 min (12 faces) on 16 vCPUs (AMD EPYC), summing to 5.5 min.", "r²SCAN relaxation in a fixed cell, 4 runs (cell with vacuum): from 46 s (24 atoms, 64 k-points, 6 steps) to 94 s (48 atoms, 36 k-points, 6 steps) on 16 vCPUs (AMD EPYC), summing to 4.0 min.", "r²SCAN single point, 7 runs: from 10 s (6 atoms, 2,310 k-points) to 3.2 min (48 atoms, 81 k-points, cell with vacuum) on 16 vCPUs, summing to 8.5 min.", "r²SCAN single point (6 atoms, 1,936 k-points): 44 s on 4 vCPUs (Intel Xeon).", "Together these used 4.8 vCPU-hours.", "These runs were for 4 cuts of its faces together."]}}